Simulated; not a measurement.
{"formula": "LiNbO3", "space_group": "R3c", "property": "a dopant's or impurity's charge states, levels and formation energy", "of": {"defect": "Cd on Li's site"}, "series": ["Guests on Li's site in LiNbO3 (R3c)", "Cd on Li's site in different crystals"], "results": {"r²SCAN": {"method": {"name": "r²SCAN supercell at one k-point, searched from several starting structures in PBEsol, corrected for its size, and set against HSE06's band edges, with the energies of the states that are stable or nearly so from a larger supercell of 190 atoms", "program": "VASP 6.6.1 for the supercells and the alignment of the band edges, and our DFT code for the host's permittivities, gap in HSE06 and competing phases, with our own scripts for the search, the relaxations and the size correction", "known_error": "As it's run here, 16 levels of single donors were 0.12 eV from measured ones on average, or 39% of their mean depth. It gave no value for 4 more, which may be the harder ones. The tests of the method as it's run here weren't blind: the calculation, and our rules for which values count, were refined after results on those cases had been seen, though nothing was fitted to them. With earlier builds and no larger supercell, a blind test missed our pass mark on 20 donors, whose depths were 0.15 eV from measured ones on average (75% of the mean depth). Formation energies were checked only for 8 interstitial 3d metals in Si, and were 0.43 eV (16%) from measured ones on average, and mostly too low.", "formation_energies": "They are VASP's, all lowered by 0.28 eV, which is our DFT code's difference from it on single points at a charge of +1, each with its own elements. That is because VASP's PAW files here are lighter."}, "values": {"host_band_gap_in_HSE06_eV": 5.03, "stable_charges": [1, 0], "further_charges_may_be_stable": true, "transition_levels": [{"charges": "+1/0", "above_valence_band_eV": null, "below_conduction_band_eV": null}], "formation_energy_with_fermi_level_at_valence_band_top_eV": {"+1": -2.98, "0": null}, "formation_energy_with_fermi_level_in_mid_gap_eV": -0.47, "growth_for_these_energies": {"favours_the_defect": "most", "chemical_potentials_from_elements_at_0_K_eV": {"Cd": 0.0, "Li": -2.25}, "in_equilibrium_with": ["elemental Cd", "solid CdNb₂O₆ from the Materials Project"]}, "unpaired_electrons": {"+1": 0, "0": 1}}, "bader_charges": {"method": "Bader's partition of r²SCAN's density in our DFT code, on VASP's structures and spins, in units of e. They are usually much smaller than formal charges.", "by_the_cell's_charge": {"+1": {"guest": 1.34, "atom_that_it_replaces": 0.91, "nearest_neighbours": [{"element": "O", "count": 6, "mean_charge": -1.25, "in_the_perfect_crystal": -1.26}]}}}, "second_code": {"method": "Our DFT code repeated the stable states in r²SCAN as single points on VASP's structures and spins, with its own PAW files and its own energies of the elements. It then searched each for a lower electronic state, with the spin free and the atoms held. The structures, the band edges, any change in a larger supercell and any hydrogen-like estimate are taken from the first calculation, so those aren't checked. For a localised carrier only the closed shell at its structure was repeated, since its energy is taken from that.", "formation_energy_from_the_elements_in_mid_gap": {"dft_eV": 1.78, "difference_as_percent": -13.5}, "search_by_charge": {"+1": "It found no state more than 0.05 eV lower."}}}, "HSE06": {"method": {"name": "HSE06 supercell at one k-point, with the atoms relaxed from where r²SCAN left them after a search in PBEsol, and corrected for its size, with r²SCAN's changes of energy in a larger supercell of 190 atoms", "program": "Our DFT code, after the semilocal runs in VASP 6.6.1, with our own scripts for the search, the relaxations and the size correction", "known_error": "As it's run here, 19 levels of single donors were 0.10 eV from measured ones on average, or 32% of their mean depth. It gave no value for 1 more, which may be the harder ones. The tests of the method as it's run here weren't blind: the calculation, and our rules for which values count, were refined after results on those cases had been seen, though nothing was fitted to them. With an earlier build of VASP, no larger supercell and the atoms held, a blind test missed our pass mark on 20 donors, whose depths were 0.13 eV from measured ones on average (59% of the mean depth)."}, "values": {"host_band_gap_eV": 5.13, "stable_charges": [1, 0], "further_charges_may_be_stable": true, "transition_levels": [{"charges": "+1/0", "above_valence_band_eV": 4.68, "below_conduction_band_eV": 0.45}], "capture_of_a_carrier": {"charge_before": 0, "captures": "hole", "zero_phonon_line_eV": 4.68, "relaxation_energy_eV": 0.72, "mean_phonon_energy_meV": 82, "huang_rhys_factor": 8.8, "classical_barrier_to_nonradiative_capture_eV": 5.45, "emission_peak_if_radiative_eV": 3.96, "emission_width_at_300_K_eV": 0.6}}}, "DD-RSH-CAM": {"method": {"name": "DD-RSH-CAM supercell at one k-point, with the atoms relaxed from where r²SCAN left them after a search in PBEsol, and corrected for its size, with r²SCAN's changes of energy in a larger supercell of 190 atoms", "program": "Our DFT code, after the semilocal runs in VASP 6.6.1, with our own scripts for the search, the relaxations and the size correction", "known_error": "As it's run here, 20 levels of single donors were 0.15 eV from measured ones on average, or 50% of their mean depth, and mostly too deep. The tests of the method as it's run here weren't blind: the calculation, and our rules for which values count, were refined after results on those cases had been seen, though nothing was fitted to them. With an earlier build of VASP, no larger supercell and the atoms held, a blind test missed our pass mark on 17 donors, whose depths were 0.19 eV from measured ones on average (79% of the mean depth)."}, "values": {"host_band_gap_eV": 6.19, "stable_charges": [1, 0], "further_charges_may_be_stable": true, "transition_levels": [{"charges": "+1/0", "above_valence_band_eV": 5.34, "below_conduction_band_eV": 0.85}], "capture_of_a_carrier": {"charge_before": 0, "captures": "hole", "zero_phonon_line_eV": 5.34, "relaxation_energy_eV": 0.99, "mean_phonon_energy_meV": 88, "huang_rhys_factor": 11.2, "classical_barrier_to_nonradiative_capture_eV": 4.8, "emission_peak_if_radiative_eV": 4.35, "emission_width_at_300_K_eV": 0.72}}}}, "formation_energy_from_the_elements_in_mid_gap": {"about": "The guest comes from its element at 0 K, and any atom that it replaces returns to its own, so no compound limits their chemical potentials. The Fermi level is in the middle of HSE06's gap, and each method has its own lowest charge there. The elements have r²SCAN's structures and magnetic orders in each method, but for weak moments and moves worth under 0.05 eV, and any change that r²SCAN found in a larger supercell is added in each. Unless it's noted otherwise, the r²SCAN and rev-vdW-DF2 values are VASP's, shifted by our DFT code's difference from it on single points in r²SCAN. The HSE06 value comes from the same code and supercells as its levels, with no dispersion forces. The rev-vdW-DF2 value comes from single points in VASP on r²SCAN's structures and spins, at each charge within 0.5 eV of the lowest in r²SCAN. HSE06's and rev-vdW-DF2's formation energies haven't been checked against measurements. The shift of VASP's values is 0.28 eV downwards.", "r²SCAN": {"program": "VASP, shifted towards our DFT code", "charge": 1, "energy_eV": 1.78}, "HSE06": {"program": "our DFT code", "charge": 1, "energy_eV": 1.9, "by_charge_with_fermi_level_at_valence_band_top_eV": {"+1": -0.66, "0": 4.01}}, "rev-vdW-DF2": {"program": "VASP, shifted towards our DFT code", "charge": 1, "energy_eV": 2.07}, "agreement": {"on_the_sign": "they agree", "spread_eV": 0.29, "spread_as_percent_of_the_mean_size": 15}}, "explaining_quantities": {"about": "These are for the first supercell, and the charges that came out stable, except those whose energy is only an estimate. Each functional relaxes from the last one's structure, and stops once it's predicted to gain under 8 meV more (16 in r²SCAN, after its first step), so distances may be a few hundredths of an Å off its own minimum, or still the last one's. One k-point can split bonds that should be equal, by as much as 6% for a soft centre in a narrow gap, and so a splitting of that size doesn't show a real distortion. A guest's move off its site may be false too. Orbitals are Kohn–Sham ones at the supercell's one k-point, which misses the band edges, and count from that functional's own valence-band top with no correction for the cell's charge, so they aren't transition levels. The nearest atoms needn't all be bonded.", "host_band_edges_on_r²SCAN's_structure_with_the_mean_potentials_aligned": {"r²SCAN": {"valence_band_top_eV": 0.0, "conduction_band_bottom_eV": 3.94}, "HSE06": {"valence_band_top_eV": -0.71, "conduction_band_bottom_eV": 4.32}}, "host_static_permittivity_in_r²SCAN_principal_values": [24.3, 39.6, 39.6], "r²SCAN": {"moments_and_shares": "within VASP's atomic spheres", "nearest_atoms_of_the_replaced_atom_Å": {"O": [2.03, 2.03, 2.03, 2.23, 2.23, 2.23]}, "by_charge": {"+1": {"nearest_atoms_Å": {"O": [2.15, 2.15, 2.15, 2.41, 2.42, 2.42]}, "guest_off_its_site_Å": 0.25, "largest_move_of_a_host_atom_Å": 0.2, "the_cell's_moment_μB": 0, "highest_filled_orbital": {"eV": 0.09, "percent_on_the_guest": 8}, "lowest_empty_orbital": {"eV": 3.88, "percent_on_the_guest": 0}}, "0": {"is_settled": false, "nearest_atoms_Å": {"O": [2.14, 2.14, 2.16, 2.37, 2.41, 2.42]}, "guest_off_its_site_Å": 0.22, "largest_move_of_a_host_atom_Å": 0.21, "percent_of_the_trapped_carrier_on_the_guest": 0}}}, "HSE06": {"moments_and_shares": "Hirshfeld's and Voronoi's, in our DFT code", "nearest_atoms_of_the_replaced_atom_Å": {"O": [2.06, 2.06, 2.06, 2.24, 2.25, 2.25]}, "by_charge": {"+1": {"nearest_atoms_Å": {"O": [2.15, 2.15, 2.15, 2.42, 2.42, 2.42]}, "guest_off_its_site_Å": 0.24, "largest_move_of_a_host_atom_Å": 0.16, "the_cell's_moment_μB": 0, "highest_filled_orbital": {"eV": 0.08, "percent_on_the_guest": 5}, "lowest_empty_orbital": {"eV": 5.18, "percent_on_the_guest": 0}}, "0": {"nearest_atoms_Å": {"O": [2.15, 2.15, 2.17, 2.38, 2.41, 2.43]}, "guest_off_its_site_Å": 0.2, "largest_move_of_a_host_atom_Å": 0.17, "the_cell's_moment_μB": 1, "moment_on_the_guest_μB": 0.0, "highest_filled_orbital": {"eV": 4.14, "percent_on_the_guest": 0}, "lowest_empty_orbital": {"eV": 5.17, "percent_on_the_guest": 0}}}}, "DD-RSH-CAM": {"moments_and_shares": "Hirshfeld's and Voronoi's, in our DFT code", "nearest_atoms_of_the_replaced_atom_Å": {"O": [2.08, 2.08, 2.08, 2.25, 2.26, 2.26]}, "by_charge": {"+1": {"nearest_atoms_Å": {"O": [2.16, 2.16, 2.16, 2.4, 2.41, 2.41]}, "guest_off_its_site_Å": 0.23, "largest_move_of_a_host_atom_Å": 0.15, "the_cell's_moment_μB": 0, "highest_filled_orbital": {"eV": 0.08, "percent_on_the_guest": 4}, "lowest_empty_orbital": {"eV": 6.25, "percent_on_the_guest": 0}}, "0": {"nearest_atoms_Å": {"O": [2.17, 2.17, 2.19, 2.36, 2.4, 2.42]}, "guest_off_its_site_Å": 0.18, "largest_move_of_a_host_atom_Å": 0.17, "the_cell's_moment_μB": 1, "moment_on_the_guest_μB": 0.0, "highest_filled_orbital": {"eV": 4.15, "percent_on_the_guest": 0}, "lowest_empty_orbital": {"eV": 6.23, "percent_on_the_guest": 0}}}}}, "structure": {"host": {"relaxed_in": "r²SCAN", "relaxed_by": "our DFT code", "cell": {"a": 5.138, "c": 13.884}, "sites": [["Li", "6a", 0, 0, 0], ["Nb", "6a", 0, 0, 0.2181], ["O", "18b", 0.0448, 0.3435, 0.2812]], "starting_structure": "a measured one from the Crystallography Open Database"}, "defect_in_r²SCAN": {"supercell_vectors_Å": [[-5.138, -8.899, 0.0], [-10.275, 0.0, 0.0], [-5.138, -2.966, -9.256]], "the_16_nearest_atoms_from_the_guest_by_charge_Å": {"+1": [["O", 2.08, 0.08, -0.56], ["O", -1.11, 1.76, -0.56], ["O", -0.97, -1.84, -0.55], ["O", 0.94, 1.29, 1.81], ["O", 0.65, -1.46, 1.81], ["O", -1.6, 0.17, 1.81], ["Nb", -2.64, 1.55, 0.96], ["Nb", -0.02, -3.06, 0.96], ["Nb", 2.66, 1.52, 0.96], ["O", 0.98, -1.35, -2.75], ["O", 0.67, 1.53, -2.76], ["O", -1.66, -0.19, -2.76], ["Nb", 0.0, 0.0, 3.26], ["O", 1.65, 2.79, -0.46], ["O", 1.58, -2.82, -0.47], ["O", -3.24, 0.04, -0.47]], "0, not settled": [["O", -0.98, -1.81, -0.6], ["O", 2.05, 0.13, -0.6], ["O", -1.1, 1.76, -0.59], ["O", 0.61, -1.39, 1.82], ["O", 0.94, 1.35, 1.77], ["O", -1.62, 0.21, 1.79], ["Nb", -0.01, -3.06, 0.85], ["Nb", 2.65, 1.55, 0.91], ["Nb", 0.02, 0.0, 3.2], ["O", 1.6, -2.74, -0.48], ["Nb", -2.64, 1.58, 0.92], ["O", 0.97, -1.31, -2.8], ["O", -1.67, -0.15, -2.8], ["O", 0.67, 1.56, -2.8], ["O", -3.25, 0.07, -0.51], ["O", 1.64, 2.83, -0.5]]}}}, "notes": {"on all the methods": ["Charges from +1 to −1 were calculated, in a supercell of 80 atoms whose images lie 10.3 Å apart. There, at one mean-value k-point, away from Γ, VASP relaxed 20 defect structures with PBEsol, and then, with r²SCAN, the best at each charge that the defect held. A relaxation stops, often at its first step in the second functional, once it is predicted to gain under 4 meV more in the first or 8 meV in the second (16 after its first step), and that gain is counted. One that runs out of steps may have up to 50 meV left. The size correction (after Kumagai and Oba) uses a static permittivity of 24 to 40 by axis. Of the structures in PBEsol, 8 began from random distortions, at charges of +1 and 0. Where PBEsol left other forms near the best there, the lowest few were relaxed in r²SCAN too. That stage found no clearly lower state that is counted.", "At a charge of −1 the extra electrons spread widely from each of the search's usual starting structures that settled in PBEsol, whose conduction band lies too low. So four distorted starting structures were relaxed again at a k-point where that band lies 0.20 eV higher. None gave a settled structure with those electrons localised in the gap. A DX centre isn't ruled out.", "Only the nearest neighbours are listed, so longer bonds may be left out.", "Every value leaves out spin–orbit coupling, which in r²SCAN narrows the host's gap by 0.04 eV (1%).", "The host was relaxed with its symmetry kept. On a coarser k-mesh that both codes took, VASP's gap with the supercell's PAW files differs from our DFT code's in HSE06 by −0.108 eV (−2.2%), and in DD-RSH-CAM by −0.125 eV (−2.1%). The conduction-band bottom is set by our DFT code's gap, so depths below it from VASP's cells would change by as much against VASP's own.", "DD-RSH-CAM's share of exact exchange comes from the electronic permittivity in r²SCAN, and wasn't made self-consistent. Fitted to the screening in the random-phase approximation on r²SCAN's bands, its inverse range is 1.40 Å⁻¹.", "The search can still miss a lower structure. In 91 settled defects of a random sample, twelve further random starting structures at each charge that they held lowered the least energy at some Fermi level by over 0.1 eV in 11, in r²SCAN's first supercell. The median of those falls was 0.4 eV (17% of the gap), and the largest 1.9 eV. Counting unstable charges too, 27 of 424 states fell by over 0.1 eV. This record's values include no such further random structures.", "To scale any error here, 0.1 eV is 2% of this crystal's gap in HSE06. The tests and other runs of ours that the methods' notes cite mostly used earlier builds of the programs."], "on r²SCAN": ["Aligned by the mean electrostatic potential, HSE06's valence-band top lies 0.71 eV below r²SCAN's, and its conduction-band bottom 0.38 eV above r²SCAN's, whose gap is 3.94 eV with the supercell's settings. Unless it is said below, a deep level stays put while those edges move, so its depth changes by that edge's shift.", "With r²SCAN, VASP also relaxed the states that are stable or nearly so in a larger supercell, of 190 atoms whose images lie 13.7 Å apart, and corrected them likewise. That changed their energies by +0.03 eV at +1, +0.08 eV at 0 and −0.01 eV at 0 with the electron trapped. The results include those changes, while the structures are the first cell's. Any other charge takes the change of the nearest one that was repeated without a trapped carrier. Counting from the valence-band top, the first cell alone gave (+1/0) at 4.54 eV. Not all of that is settled.", "It isn't known whether the defect can turn negative.", "At a charge of +1, it has 6 O at 2.15 to 2.42 Å, where Li had 6 O at 2.05 to 2.24 Å, and lies 0.3 Å off the site. At a charge of 0 the defect has the localised electron. 45% of its orbital is on one Nb, with 34% in all on four more Nb, up to 5.4 Å away. The first Nb's 6 bonds to O, of 1.88 to 2.17 Å, change by between −0.04 and +0.10 Å.", "The following capture's numbers are only for information, and aren't settled, since the energy of one of its two charges isn't. At a charge of 0 the defect can capture a hole from the valence-band top, which frees 4.51 eV. The atoms then move, by 1.6 amu^½ Å in mass-weighted distance, and give 0.66 eV to phonons, so the emission peaks at 3.85 eV. That relaxation includes its change of +0.07 eV from the first supercell to the larger one in r²SCAN. Of the first supercell's 0.59 eV, 0.29 eV is the correction for the cell's size, mostly for the ions' polarisation beyond it. The motion and its forces are only those within the cell. By the forces that set off that motion, the phonons' mean energy is 76 meV, and so the Huang–Rhys factor is 8.6. That makes the band 0.53 eV wide at half its height in the cold, and 0.56 eV at 300 K. The two states' parabolas cross 5.6 eV up, which is the classical barrier to capture without light. Any error in HSE06's gap passes into these energies.", "At a charge of 0 the electron is loosely trapped. In our tests such ones came out up to 1.1 eV deeper than in HSE06, so that charge's energy and levels aren't settled.", "These numbers aren't settled, and are only for information. With the Fermi level at the valence-band top, the formation energy came out at 1.52 eV at a charge of 0. A localised carrier's energy is from an orbital of the distorted cell without it, and moves with its band edge from r²SCAN to HSE06. Counted from the valence-band top, the runs put the level (+1/0) at 4.51 eV.", "O₂ is taken as no richer than at 1000 K and 1 bar, and all else is at 0 K. With the Fermi level less than 2.98 eV above the valence-band top its energy is below zero, so it would form until it had pushed the Fermi level back.", "In such a compound of Nb, HSE06's gap may be too wide as well as too narrow, and the levels' depths err with it. The edges' error also passes into the formation energies of charged states, and of those with a shallow or localised carrier.", "The chemical potentials rest on energies at 0 K in r²SCAN, by our DFT code, of the elements, the host and any competing phases, each relaxed within its symmetry and searched for lower magnetic states in small cells. Those phases were picked from lists of known and predicted crystals by earlier calculations and learned potentials' estimates, so one may have been missed. Unmeasured cells that seem to be only the host with a little of the guest weren't counted.", "The potentials depend on a compound of which our lists have no measured structure. If it isn't really so stable, the defect would usually cost less."], "on HSE06": ["Our DFT code then relaxed the perfect cell and three of the defect's structures in HSE06, on the same lattice. The perfect cell's atoms moved by up to 0.06 Å, which gained 0.96 eV, and the defect's structures were given the same moves beforehand. The valence-band top and the gap of 5.13 eV are HSE06's by our DFT code for the crystal's own cell, whose atoms were relaxed likewise, but on a k-mesh and with its symmetry kept. That widened the gap by 0.10 eV.", "At each structure's end our DFT code searched for a lower electronic state, with the net spin free. The atoms were held in that search, so it can miss a state that is lower only once they have moved. For the states that count it found none more than 0.03 eV lower.", "With r²SCAN, VASP also relaxed the states that are stable or nearly so in a larger supercell, of 190 atoms whose images lie 13.7 Å apart, and corrected them likewise. That changed their energies by +0.03 eV at +1 and −0.01 eV at 0. HSE06 wasn't run in that cell, and its energies at those charges are given the same changes. Any other charge takes the change of the nearest one that was repeated without a trapped carrier. Where its own electron is spread and not trapped, that state takes the change of the one without it.", "As the Fermi level rises through the gap, the defect's charge goes from +1 to 0. (+1/0) lies 4.68 eV above the valence-band top and 0.45 eV below the conduction-band bottom. No negative state was found to be stable in the gap (but no starting structure put a second electron into the first one's distortion).", "Counting from the valence-band top, the study from r²SCAN's energies, in HSE06's gap of 5.03 eV on r²SCAN's structure, has (+1/0) at 4.51 eV. That study's energy at a charge of 0 isn't plain r²SCAN's, whose self-interaction tends to spread a carrier. The trapped electron's energy is taken from its orbital, as calculated in the same structure without that carrier. Not all of that study's levels are settled.", "At a charge of +1, it has 6 O at 2.15 to 2.42 Å, where Li had 6 O at 2.09 to 2.26 Å. At a charge of 0, with one unpaired electron and 51% of the atoms' spin on one Nb, it has 6 O at 2.15 to 2.43 Å, where Li had 6 O at 2.09 to 2.26 Å.", "The defect's own relaxation in HSE06 gained 0.05 eV at +1 and 0.06 eV at 0. With self-interaction taken out, the study in r²SCAN traps an electron 0.52 eV from the conduction-band bottom, at a charge of 0. Methods can differ by half an eV or more on such a carrier, even on one structure.", "At a charge of 0 the defect can capture a hole from the valence-band top, which frees 4.68 eV. The atoms then move, by 1.7 amu^½ Å in mass-weighted distance, and give 0.72 eV to phonons, so the emission peaks at 3.96 eV. Of that relaxation, 0.29 eV is the correction for the cell's size, mostly for the ions' polarisation beyond it. The motion and its forces are only those within the cell. By the forces that set off that motion, the phonons' mean energy is 82 meV, and so the Huang–Rhys factor is 8.8. That makes the band 0.57 eV wide at half its height in the cold, and 0.60 eV at 300 K. The two states' parabolas cross 5.5 eV up, which is the classical barrier to capture without light. Any error in HSE06's gap passes into these energies. Stiff modes rule the phonons' mean energy, so the Huang–Rhys factor is a lower bound. This hybrid's light, as it's calculated here, wasn't checked against measurement.", "In such a compound of Nb, HSE06's gap may be too wide as well as too narrow, and the levels' depths err with it."], "on DD-RSH-CAM": ["Our DFT code then relaxed the perfect cell and three of the defect's structures in DD-RSH-CAM, on the same lattice. The perfect cell's atoms moved by up to 0.08 Å, which gained 1.75 eV, and the defect's structures were given the same moves beforehand. The valence-band top and the gap of 6.19 eV are DD-RSH-CAM's by our DFT code for the crystal's own cell, whose atoms were relaxed likewise, but on a k-mesh and with its symmetry kept. That widened the gap by 0.16 eV. DD-RSH-CAM's share of exact exchange falls from 100% at short range to 20% at long range, which is the inverse of the crystal's electronic permittivity, and is half way between at 0.3 Å. Where a band edge is made of d levels whose shell isn't full, DD-RSH-CAM's gap can be far too wide: by 1 to 3 eV in the monoxides from MnO to NiO (Liu et al., 2020, J. Phys.: Condens. Matter 32, 015502). In our tests it is 0.7 eV too wide in TiO₂, whose shell is empty, and in LiCoO₂, whose cobalt has no moment, it is 6.5 eV where HSE06 gives 4.2.", "At each structure's end our DFT code searched for a lower electronic state, with the net spin free. The atoms were held in that search, so it can miss a state that is lower only once they have moved. For the states that count it found none more than 0.03 eV lower.", "With r²SCAN, VASP also relaxed the states that are stable or nearly so in a larger supercell, of 190 atoms whose images lie 13.7 Å apart, and corrected them likewise. That changed their energies by +0.03 eV at +1 and −0.01 eV at 0. DD-RSH-CAM wasn't run in that cell, and its energies at those charges are given the same changes. Any other charge takes the change of the nearest one that was repeated without a trapped carrier. Where its own electron is spread and not trapped, that state takes the change of the one without it.", "As the Fermi level rises through the gap, the defect's charge goes from +1 to 0. (+1/0) lies 5.34 eV above the valence-band top and 0.85 eV below the conduction-band bottom. No negative state was found to be stable in the gap (but no starting structure put a second electron into the first one's distortion).", "Counting from the valence-band top, the study from r²SCAN's energies, in HSE06's gap of 5.0 eV, has (+1/0) at 4.51 eV. That puts (+1/0) 0.52 eV below HSE06's conduction-band bottom. That study's energy at a charge of 0 isn't plain r²SCAN's, whose self-interaction tends to spread a carrier. The trapped electron's energy is taken from its orbital, as calculated in the same structure without that carrier. Not all of that study's levels are settled.", "At a charge of +1, it has 6 O at 2.16 to 2.41 Å, where Li had 6 O at 2.10 to 2.27 Å. At a charge of 0, with one unpaired electron and 67% of the atoms' spin on one Nb, it has 6 O at 2.17 to 2.42 Å, where Li had 6 O at 2.10 to 2.27 Å.", "The defect's own relaxation in DD-RSH-CAM gained 0.09 eV at +1 and 0.15 eV at 0. With self-interaction taken out, the study in r²SCAN traps an electron 0.52 eV from the conduction-band bottom, at a charge of 0. Methods can differ by half an eV or more on such a carrier, even on one structure.", "At a charge of 0 the defect can capture a hole from the valence-band top, which frees 5.34 eV. The atoms then move, by 1.8 amu^½ Å in mass-weighted distance, and give 0.99 eV to phonons, so the emission peaks at 4.35 eV. Of that relaxation, 0.33 eV is the correction for the cell's size, mostly for the ions' polarisation beyond it. The motion and its forces are only those within the cell. By the forces that set off that motion, the phonons' mean energy is 88 meV, and so the Huang–Rhys factor is 11. That makes the band 0.69 eV wide at half its height in the cold, and 0.72 eV at 300 K. The two states' parabolas cross 4.8 eV up, which is the classical barrier to capture without light. Any error in DD-RSH-CAM's gap passes into these energies. Stiff modes rule the phonons' mean energy, so the Huang–Rhys factor is a lower bound. This hybrid's light, as it's calculated here, wasn't checked against measurement."]}, "run_times": ["HSE06 single point, with a search for lower states, in our DFT code, 2 runs (80 atoms): 124 to 359 s each on 8 vCPUs (AMD EPYC).", "HSE06 relaxation, with a search for lower states, in our DFT code, 4 runs (80 atoms): 281 to 3,226 s each on 8 vCPUs (AMD EPYC, Intel Xeon).", "HSE06 band edges of the host in our DFT code (10 atoms): 14 s on 16 vCPUs (AMD EPYC).", "HSE06 relaxation of the host's own cell in our DFT code (10 atoms): 31 s on 8 vCPUs (AMD EPYC).", "HSE06 band edges of the host in our DFT code (10 atoms): 104 s on 8 vCPUs (Intel Xeon).", "DD-RSH-CAM single point, with a search for lower states, in our DFT code, 2 runs (80 atoms): 241 to 384 s each on 8 vCPUs (AMD EPYC).", "DD-RSH-CAM relaxation, with a search for lower states, in our DFT code, 4 runs (80 atoms): 386 to 5,548 s each on 8 vCPUs (AMD EPYC, Intel Xeon).", "DD-RSH-CAM band edges of the host in our DFT code (10 atoms): 30 s on 16 vCPUs (AMD EPYC).", "DD-RSH-CAM relaxation of the host's own cell in our DFT code (10 atoms): 57 s on 8 vCPUs (AMD EPYC).", "DD-RSH-CAM band edges of the host in our DFT code (10 atoms): 84 s on 8 vCPUs (Intel Xeon).", "HSE06 single point of a reference in our DFT code, 2 runs (1 to 2 atoms): 10 to 36 s each on 8 vCPUs (AMD EPYC).", "r²SCAN single point, with a search for lower states, in our DFT code, 3 runs (80 atoms): 29 to 64 s each on 8 vCPUs (AMD EPYC).", "r²SCAN single point of a reference in our DFT code, 2 runs (1 to 2 atoms): 3 s each on 8 vCPUs (AMD EPYC)."]}